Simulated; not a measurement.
{"formula": "Ti2Rh9Cu", "space_group": "P4/mmm", "property": "optical response and colour of a metal", "method": {"name": "r²SCAN", "program": "dft", "known_error": "In our tests on 21 metals, its reflectance near 633 nm missed the measured one by 4 percentage points in the median, but by 19 to 28 in copper, TiN and AuAl₂, and in an earlier test by 38 in VN."}, "notes": ["The spectrum is that of independent particles, without local fields or spin–orbit coupling. The free electrons' damping isn't calculated, but taken as 0.1 eV. The transitions between bands are smeared by 0.1 eV, and their lifetimes, which would smooth peaks and dips, are left out.", "A reflectance is a flat surface's at normal incidence, and the colour is that of its mirror reflection in daylight. They and ε are means over polarisations. The film is free-standing and has that mean ε, and the sunlight is AM1.5G. The sphere is far smaller than the wavelength, and a value for a range is a mean over photon energy. The dip is the lowest clear local minimum from 390 to 750 nm, and its place is only rough.", "The lowest plasmon is taken as the first energy at which ε₁ rises through zero with an ε₂ under 2, or under 5 if that zero is sharp. The strongest peak of energy loss can lie far higher. Over 8 eV ε₁ often grazes zero, so the plasmon can be many eV wide, and another zero could have counted. Its energy hasn't been tested against measurement."], "values": {"unscreened_plasma_energy_of_free_electrons_eV": 5.0, "least_unscreened_plasma_energy_over_polarisations_eV": 4.28, "polarisation_of_plasmon_and_onset": "across c", "lowest_plasmon_eV": 9.68, "interband_onset_eV": null, "reflectance_percent": {"450 nm": 67, "550 nm": 67, "633 nm": 70, "650 nm": 71}, "permittivity_at_633_nm": {"ε1": -15, "ε2": 35}, "dip_in_reflectance": {"wavelength_nm": 560, "reflectance_percent": 67}, "interband_ε2": {"0.5 eV": 116, "0.75 eV": 90, "1 eV": 74, "1.25 eV": 62, "1.5 eV": 52, "2 eV": 33, "3 eV": 25, "5 eV": 6.5}, "plasmonic_quality_−ε1/ε2_at_633_nm": 0.43, "colour_CIELAB": {"L*": 86, "a*": 1, "b*": 0, "C*": 1}, "sunlight_absorbed_by_an_opaque_piece_percent": 28, "daylight_through_a_10_nm_film_percent": 11, "width_of_hyperbolic_range_eV": 0.0, "absorption_of_a_small_sphere_in_water_um2_per_um3": {"400 to 700 nm": 8.1, "700 to 1350 nm": 2.5}, "mean_interband_ε2_from_800_to_2500_nm": 75}, "structure": {"cell": {"a": 3.802, "c": 11.4}, "sites": [["Ti", "2g", 0, 0, 0.3309], ["Rh", "1c", 0.5, 0.5, 0], ["Rh", "2e", 0, 0.5, 0.5], ["Rh", "2h", 0.5, 0.5, 0.3327], ["Rh", "4i", 0, 0.5, 0.1651], ["Cu", "1a", 0, 0, 0]], "relaxed_in": "r²SCAN", "starting_structure": "a calculated one from the Alexandria database"}, "ground_state": {"method": "r²SCAN", "program": "dft", "energy_above_hull_meV_per_atom": 22, "magnetic_order": "none"}, "notes_on_the_results": {"notes": ["The free electrons' plasma energy is 5.00 eV (5.3 across c and 4.3 along c). The plasmon is given for light polarised across c, where the crystal conducts best. With the transitions between bands, the lowest plasmon lies at 9.68 eV, where that polarisation's ε₁ rises through zero and ε₂, with the free electrons' part, is 1.7.", "For light polarised across c, the ε₂ of the transitions between bands is already over 1 at 0.3 eV, the lowest energy that is looked at, so no onset is given. A clear window, in which it stays under 1 just above the plasmon, is looked for only where the plasmon lies under 5 eV.", "The absorption of a small sphere of it in water has no strong, clear peak between 0.5 and 5 eV, but rises to 68 μm² per μm³ by 5 eV. The sphere's plasmon needs ε₁ near −3.5 and a small ε₂.", "From 0.67 eV to 0.74 eV, ε₁ is negative for one polarisation and positive for another. But to count as hyperbolic it has to be larger in size than ε₂ in both, and no such range is 0.05 eV wide. Within that stretch it comes nearest at 0.72 eV, where ε is −36 + 85i across c and 2.5 + 119i along c."]}, "run_times": {"this_property": ["r²SCAN single point with independent-particle optics (12 atoms, 384 k-points, 192-point k-mesh for the optics, 208 bands, k·p interpolation between the k-points): 2.9 min on 4 vCPUs (AMD EPYC)."]}}